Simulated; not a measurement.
{"formula": "LaAgSb2", "space_group": "P4/nmm", "property": "relaxed structure and ground state", "method": {"name": "BEEF-vdW", "program": "VASP 6.6.1", "in_general": "The crystal is relaxed with density functional theory in VASP, a plane-wave PAW code, using BEEF-vdW, a nonlocal van der Waals functional that was trained on molecules, solids and surfaces, with spin. DFT starts from a learned potential's guess (PET-MAD or PET-OMat) where that lies near the starting structure, and from the starting structure too where the guess goes far. A few collinear magnetic orders are tried wherever a moment survives, and the relaxation keeps the starting symmetry unless such an order lowers it. All this is at 0 K, for perfectly ordered crystals, without zero-point energy, spin–orbit coupling or a Hubbard U. VASP gives the energies, forces and stresses, and our own optimiser moves the atoms and the cell, with the stress corrected for the finite cutoff."}, "values": {"volume_Å3_per_atom": 27.49, "density_g_per_cm3": 7.4, "formation_energy_eV_per_atom": -0.717, "band_gap_eV": 0.0, "magnetic_order": "none"}, "structure": {"origin_choice": 2, "cell": {"a": 4.476, "c": 10.976}, "sites": [["La", "2c", 0.25, 0.25, 0.2599], ["Ag", "2a", 0.75, 0.25, 0], ["Sb", "2b", 0.75, 0.25, 0.5], ["Sb", "2c", 0.25, 0.25, 0.8262]], "relaxed_in": "BEEF-vdW", "starting_structure": "a calculated one from the Materials Project", "before_relaxation": {"space_group": "P4/nmm", "origin_choice": 2, "cell": {"a": 4.403, "c": 11.067}, "sites": [["La", "2c", 0.25, 0.25, 0.263], ["Ag", "2a", 0.75, 0.25, 0], ["Sb", "2b", 0.75, 0.25, 0.5], ["Sb", "2c", 0.25, 0.25, 0.8333]]}}, "notes_on_the_results": {"notes": ["Relaxed LaAgSb₂: space group P4/nmm, 8 atoms in the primitive cell, 27.49 Å³ per atom, 7.40 g/cm³", "Neighbours: La has 8 Sb (4 at 3.30 and 4 at 3.46 Å) and 4 Ag at 3.63 Å [distorted cuboctahedron]. Ag has 4 Sb at 2.94 Å, 4 Ag at 3.17 Å and 4 La at 3.63 Å. Sb1 has 4 Sb at 3.17 Å and 4 La at 3.46 Å. Sb2 has 4 Ag at 2.94 Å and 4 La at 3.30 Å.", "Formation energy: −0.717 eV per atom, from double hcp La (space group P6_3/mmc), fcc Ag (space group Fm-3m) and rhombohedral Sb (space group R-3m).", "Magnetism: no moments. No lower state came from starting with parallel spins.", "Band gap (BEEF-vdW): none, so it is a metal. The density of states at the Fermi level, averaged over about 0.1 eV, is 0.33 per eV per atom."]}, "run_times": {"this_calculation": ["VASP, BEEF-vdW single point, 4 runs (8 atoms): from 97 s (32 k-points, spin-polarised, light settings) to 4.0 min (200 k-points) on 16 vCPUs (AMD EPYC), summing to 11 min.", "The learned potential PET-OMat, finite-difference Hessian to precondition DFT's relaxation, 2 runs (8 atoms): 10 to 11 s each on 4 vCPUs (Intel Xeon).", "VASP, BEEF-vdW relaxation, 2 runs (8 atoms, 4 steps): 6.1 min (100 k-points) and 7.8 min (200 k-points) on 16 vCPUs (AMD EPYC).", "VASP, BEEF-vdW single point with band energies (8 atoms, 196 k-points, bands at 329 k-points): 17 min on 16 vCPUs (Intel Xeon).", "Together these used 11 vCPU-hours."]}}